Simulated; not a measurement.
{"pair": "Ge–As", "atomic_numbers": [32, 33], "series": ["Short-range repulsion between Ge and another atom", "Short-range repulsion between As and another atom"], "about": "The energy of two neutral atoms as they're pushed together, over that of the separate atoms in the same method. It sets how an ion scatters and slows in plasma etching, sputtering and implantation. Each value is that of the lowest electronic state found with the nuclei at rest. A real collision can be too fast to stay in that state, and can eject electrons, and in a solid the neighbours change the last few eV.", "method": "All-electron calculations in PySCF, spin-unrestricted, with scalar relativity (spin-free X2C), Gaussian nuclei, density fitting and no spin–orbit coupling. The basis is Dyall's uncontracted all-electron triple-zeta one, to which we added even-tempered diffuse functions, and d and f functions in its gaps. It has no counterpoise correction. Of the functionals, r²SCAN is the main one, and only ωB97M-V has a term for dispersion.", "search": "At each distance r²SCAN searched the spins and the numbers of filled σ, π, δ and φ orbitals, in the like double-zeta basis, with real orbitals and the symmetry C2v. It moved one electron at a time, tried the neighbouring distances' configurations and orbitals, and tried opposite spins on the two atoms. The other methods ranked up to twelve of its configurations within 2 eV of its lowest, in that basis. Its own lowest few and each of theirs were then run in the triple-zeta basis, where each method gives its lowest. They all start from r²SCAN's orbitals, so they can miss a state that it puts higher or lacks, as where Hartree–Fock would part the two spins further, or slide into another of the same symmetry. No solution's stability was tested, so one may be a saddle point, and too high. For each free atom, up to eight within 2 eV were run in every method. A d-block atom was also run from every high-spin filling of its s and d orbitals, and of their hybrids. Under about 100 eV, Hartree–Fock then made a like search of its own for the pair, and gives the lower of its two results. MP2 and CCSD(T) weren't run on that search's states.", "correlated_methods": "CCSD(T) is unrestricted MP2 in the triple-zeta basis, plus the difference between CCSD(T) and MP2 in the double-zeta one, without its highest empty orbitals. For the pair it's the lowest over the configurations that are lowest in r²SCAN, ωB97M-V or MP2. A run with an amplitude over 0.6 has broken down, and isn't counted, for the pair or for an atom. CCSD(T) also needs the same Hartree–Fock determinant in both bases. So under 100 eV it isn't given where a jump in the difference between their MP2 correlation energies suggests otherwise, as at about 0.2% of points. MP2 and CCSD(T) correlate the outer 29 of the 65 electrons, and are given only at distances where a gap still lies between those and the rest. In MP2 tests of four heavy pairs that freeze shallow shells, that raised the repulsion by up to 4% at 20 to 110 eV, and by up to 16% at a few eV.", "formulas": "ZBL, Kr–C and Molière aren't calculations of this pair. They're the general screened Coulomb formulas that simulators of sputtering and implantation use, with the last two on Firsov's screening length, as in SDTrimSP's manual (Mutzke et al., report IPP 2019-02).", "numerical_checks": "A sample of 89 pairs was searched again, about twice as widely. Atoms with open d shells are the hardest to search, and there is one such atom in 39 of those pairs, and two in 14. Of the sample's 1845 distances, the second search was over 0.05 eV lower at 5 (at worst by 0.08 eV, for Mg–La at 2.2 Å, or 4% of its energy of 2.11 eV), and the first at 4 (at worst by 0.12 eV, for Br–Zr at 2 Å, or 7.1% of its energy of -1.67 eV). At 24 test geometries of 12 pairs, a much finer grid, exact integrals on the same density, and dropping fewer nearly dependent functions each moved r²SCAN's repulsion by at most 0.004 eV, and at most 0.7%.", "lab_check": "This sort of pair hasn't been checked against measurements, which we have only for pairs of noble gases. Pairs of noble gases missed our check against 26 curves of 14 pairs, which were fitted to the scattering of fast beams between 1954 and 1974, and mostly come from one review (Leonas, Sov. Phys. Usp. 15, 266 (1973)). At the middles of those curves, from 0.4 to 78 eV, r²SCAN's closest approach is off by a mean 5.4% (the mark was 5%, the signed mean is +3.7% and the worst 13%), CCSD(T)'s by 5.4% and the ZBL formula's by 9.7%. In its changes between pairs, of a mean 0.61 Å, r²SCAN is off by 21% (the mark was a third), with the right sign in 219 of the 222 over 0.1 Å.", "free_atoms_in_r²SCAN": {"Ge": {"spin": 2, "highest_filled_level_eV": -4.69}, "As": {"spin": 3, "highest_filled_level_eV": -6.31}}, "energies_eV": [{"distance_Å": 0.25, "r²SCAN": 10705.6, "LDA": 10683.2, "PBE0": 10700.0, "ωB97M-V": 10705.6, "Hartree–Fock": 10711.1, "ZBL": 10911.3, "Kr–C": 10746.3, "Molière": 10766.7}, {"distance_Å": 0.3, "r²SCAN": 7013.6, "LDA": 6996.0, "PBE0": 7009.2, "ωB97M-V": 7013.7, "Hartree–Fock": 7019.1, "ZBL": 7064.4, "Kr–C": 7005.7, "Molière": 7272.6}, {"distance_Å": 0.35, "r²SCAN": 4632.9, "LDA": 4619.9, "PBE0": 4629.8, "ωB97M-V": 4633.5, "Hartree–Fock": 4635.4, "ZBL": 4774.9, "Kr–C": 4756.5, "Molière": 5140.7}, {"distance_Å": 0.4, "r²SCAN": 3202.0, "LDA": 3191.7, "PBE0": 3199.9, "ωB97M-V": 3202.9, "Hartree–Fock": 3204.6, "ZBL": 3337.7, "Kr–C": 3331.1, "Molière": 3751.7}, {"distance_Å": 0.45, "r²SCAN": 2299.1, "LDA": 2289.5, "PBE0": 2298.9, "ωB97M-V": 2301.7, "Hartree–Fock": 2309.6, "ZBL": 2397.0, "Kr–C": 2391.7, "Molière": 2801.6}, {"distance_Å": 0.5, "r²SCAN": 1674.1, "LDA": 1665.2, "PBE0": 1673.5, "ωB97M-V": 1675.9, "Hartree–Fock": 1682.1, "ZBL": 1759.9, "Kr–C": 1753.1, "Molière": 2128.0}, {"distance_Å": 0.6, "r²SCAN": 935.0, "LDA": 928.8, "PBE0": 934.3, "ωB97M-V": 936.1, "Hartree–Fock": 938.8, "ZBL": 999.2, "Kr–C": 990.1, "Molière": 1272.5}, {"distance_Å": 0.7, "r²SCAN": 543.2, "LDA": 538.3, "PBE0": 543.5, "ωB97M-V": 544.5, "Hartree–Fock": 548.8, "MP2": 543.7, "CCSD(T)": 544.5, "ZBL": 597.7, "Kr–C": 588.9, "Molière": 786.3}, {"distance_Å": 0.8, "r²SCAN": 304.8, "LDA": 301.4, "PBE0": 305.2, "ωB97M-V": 305.9, "Hartree–Fock": 308.1, "MP2": 304.3, "CCSD(T)": 304.9, "ZBL": 371.7, "Kr–C": 364.3, "Molière": 496.9}, {"distance_Å": 0.9, "r²SCAN": 178.1, "LDA": 175.4, "PBE0": 178.6, "ωB97M-V": 179.1, "Hartree–Fock": 181.1, "MP2": 177.6, "CCSD(T)": 178.1, "ZBL": 238.2, "Kr–C": 232.0, "Molière": 319.2}, {"distance_Å": 1.0, "r²SCAN": 108.3, "LDA": 106.0, "PBE0": 108.8, "ωB97M-V": 109.2, "Hartree–Fock": 111.4, "MP2": 107.9, "CCSD(T)": 108.5, "ZBL": 156.5, "Kr–C": 151.1, "Molière": 207.7}, {"distance_Å": 1.1, "r²SCAN": 67.57, "LDA": 65.53, "PBE0": 68.1, "ωB97M-V": 68.36, "Hartree–Fock": 70.87, "MP2": 67.32, "CCSD(T)": 67.88, "ZBL": 105.0, "Kr–C": 100.1, "Molière": 136.5}, {"distance_Å": 1.2, "r²SCAN": 42.45, "LDA": 40.57, "PBE0": 42.94, "ωB97M-V": 43.13, "Hartree–Fock": 45.86, "MP2": 42.31, "CCSD(T)": 42.86, "ZBL": 71.74, "Kr–C": 67.21, "Molière": 90.45}, {"distance_Å": 1.3, "r²SCAN": 26.28, "LDA": 24.52, "PBE0": 26.71, "ωB97M-V": 26.86, "Hartree–Fock": 29.69, "MP2": 26.22, "CCSD(T)": 26.74, "ZBL": 49.86, "Kr–C": 45.59, "Molière": 60.36}, {"distance_Å": 1.4, "r²SCAN": 15.6, "LDA": 13.97, "PBE0": 15.98, "ωB97M-V": 16.1, "Hartree–Fock": 18.95, "MP2": 15.6, "CCSD(T)": 16.07, "ZBL": 35.2, "Kr–C": 31.19, "Molière": 40.52}, {"distance_Å": 1.5, "r²SCAN": 8.498, "LDA": 6.985, "PBE0": 8.838, "ωB97M-V": 8.949, "Hartree–Fock": 11.73, "MP2": 8.548, "CCSD(T)": 8.956, "ZBL": 25.2, "Kr–C": 21.48, "Molière": 27.34}, {"distance_Å": 1.6, "r²SCAN": 3.809, "LDA": 2.407, "PBE0": 4.115, "ωB97M-V": 4.227, "Hartree–Fock": 6.925, "MP2": 3.898, "CCSD(T)": 4.242, "ZBL": 18.27, "Kr–C": 14.87, "Molière": 18.53}, {"distance_Å": 1.8, "r²SCAN": -1.103, "LDA": -2.341, "PBE0": -0.847, "ωB97M-V": -0.714, "Hartree–Fock": 1.832, "MP2": -0.968, "CCSD(T)": -0.736, "ZBL": 9.952, "Kr–C": 7.227, "Molière": 8.611}, {"distance_Å": 2.0, "r²SCAN": -2.751, "LDA": -3.901, "PBE0": -2.527, "ωB97M-V": -2.36, "Hartree–Fock": -0.114, "MP2": -2.592, "CCSD(T)": -2.455, "ZBL": 5.637, "Kr–C": 3.561, "Molière": 4.051}], "closest_approach": {"about": "The turning point of a head-on collision with that energy in the centre-of-mass frame, by interpolating each method's energies.", "values": [{"energy_eV": 1, "distance_Å": {"r²SCAN": 1.689, "LDA": 1.642, "PBE0": 1.7, "ωB97M-V": 1.705, "Hartree–Fock": 1.851, "MP2": 1.693, "CCSD(T)": 1.705, "ZBL": 2.678, "Kr–C": 2.366, "Molière": 2.378}, "formulas'_errors_in_%_of_r²SCAN's_distance": {"ZBL": 58.5, "Kr–C": 40.1, "Molière": 40.8}, "of_the_methods_but_Hartree–Fock": {"spread_in_%_of_r²SCAN's_distance": 3.7, "against_ZBL": "all stop the atoms closer together"}}, {"energy_eV": 3, "distance_Å": {"r²SCAN": 1.623, "LDA": 1.584, "PBE0": 1.631, "ωB97M-V": 1.635, "Hartree–Fock": 1.739, "MP2": 1.625, "CCSD(T)": 1.635, "ZBL": 2.236, "Kr–C": 2.049, "Molière": 2.08}, "formulas'_errors_in_%_of_r²SCAN's_distance": {"ZBL": 37.8, "Kr–C": 26.3, "Molière": 28.2}, "of_the_methods_but_Hartree–Fock": {"spread_in_%_of_r²SCAN's_distance": 3.2, "against_ZBL": "all stop the atoms closer together"}}, {"energy_eV": 10, "distance_Å": {"r²SCAN": 1.475, "LDA": 1.452, "PBE0": 1.481, "ωB97M-V": 1.482, "Hartree–Fock": 1.532, "MP2": 1.476, "CCSD(T)": 1.482, "ZBL": 1.798, "Kr–C": 1.709, "Molière": 1.761}, "formulas'_errors_in_%_of_r²SCAN's_distance": {"ZBL": 21.9, "Kr–C": 15.9, "Molière": 19.4}, "of_the_methods_but_Hartree–Fock": {"spread_in_%_of_r²SCAN's_distance": 2.1, "against_ZBL": "all stop the atoms closer together"}}, {"energy_eV": 30, "distance_Å": {"r²SCAN": 1.273, "LDA": 1.261, "PBE0": 1.276, "ωB97M-V": 1.277, "Hartree–Fock": 1.298, "MP2": 1.272, "CCSD(T)": 1.276, "ZBL": 1.447, "Kr–C": 1.41, "Molière": 1.476}, "formulas'_errors_in_%_of_r²SCAN's_distance": {"ZBL": 13.7, "Kr–C": 10.8, "Molière": 16.0}, "of_the_methods_but_Hartree–Fock": {"spread_in_%_of_r²SCAN's_distance": 1.3, "against_ZBL": "all stop the atoms closer together"}}, {"energy_eV": 100, "distance_Å": {"r²SCAN": 1.017, "LDA": 1.012, "PBE0": 1.018, "ωB97M-V": 1.018, "Hartree–Fock": 1.023, "MP2": 1.016, "CCSD(T)": 1.017, "ZBL": 1.112, "Kr–C": 1.1, "Molière": 1.175}, "formulas'_errors_in_%_of_r²SCAN's_distance": {"ZBL": 9.4, "Kr–C": 8.2, "Molière": 15.6}, "of_the_methods_but_Hartree–Fock": {"spread_in_%_of_r²SCAN's_distance": 0.6, "against_ZBL": "all stop the atoms closer together"}}, {"energy_eV": 300, "distance_Å": {"r²SCAN": 0.803, "LDA": 0.801, "PBE0": 0.803, "ωB97M-V": 0.803, "Hartree–Fock": 0.805, "MP2": 0.803, "CCSD(T)": 0.803, "ZBL": 0.847, "Kr–C": 0.842, "Molière": 0.914}, "formulas'_errors_in_%_of_r²SCAN's_distance": {"ZBL": 5.5, "Kr–C": 4.9, "Molière": 13.9}, "of_the_methods_but_Hartree–Fock": {"spread_in_%_of_r²SCAN's_distance": 0.3, "against_ZBL": "all stop the atoms closer together"}}, {"energy_eV": 1000, "distance_Å": {"r²SCAN": 0.588, "LDA": 0.587, "PBE0": 0.588, "ωB97M-V": 0.588, "Hartree–Fock": 0.589, "ZBL": 0.6, "Kr–C": 0.598, "Molière": 0.649}, "formulas'_errors_in_%_of_r²SCAN's_distance": {"ZBL": 2.0, "Kr–C": 1.7, "Molière": 10.4}, "of_the_methods_but_Hartree–Fock": {"spread_in_%_of_r²SCAN's_distance": 0.2, "against_ZBL": "all stop the atoms closer together"}}, {"energy_eV": 3000, "distance_Å": {"r²SCAN": 0.4095, "LDA": 0.409, "PBE0": 0.4094, "ωB97M-V": 0.4095, "Hartree–Fock": 0.4097, "ZBL": 0.4157, "Kr–C": 0.4154, "Molière": 0.438}, "formulas'_errors_in_%_of_r²SCAN's_distance": {"ZBL": 1.5, "Kr–C": 1.5, "Molière": 7.0}, "of_the_methods_but_Hartree–Fock": {"spread_in_%_of_r²SCAN's_distance": 0.1, "against_ZBL": "all stop the atoms closer together"}}]}, "momentum_transfer_cross_section": {"about": "The classical scattering integral of 1 − cos θ over the impact area, at that energy in the centre-of-mass frame, by our own quadrature. A calculated curve counts only where it's positive, so the pair's attraction is left out. The nuclear stopping is the energy that the moving atom loses to one at rest, integrated over the impact area, and so is that area times half its loss in a head-on collision. It's for the elements' mean masses, and leaves out electronic stopping.", "values": [{"energy_eV": 100, "area_Å²": {"r²SCAN": 3.79, "LDA": 3.74, "PBE0": 3.8, "ωB97M-V": 3.8, "Hartree–Fock": 3.85, "MP2": 3.78, "CCSD(T)": 3.79, "ZBL": 4.56, "Kr–C": 4.44, "Molière": 4.99}, "formulas'_errors_in_%_of_r²SCAN's_area": {"ZBL": 20.5, "Kr–C": 17.3, "Molière": 31.9}, "nuclear_stopping": {"Ge on As": {"energy_in_the_laboratory_eV": 197, "eV_Å²": {"r²SCAN": 373.0, "ZBL": 449.0}}, "As on Ge": {"energy_in_the_laboratory_eV": 203, "eV_Å²": {"r²SCAN": 384.0, "ZBL": 463.0}}}}, {"energy_eV": 300, "area_Å²": {"r²SCAN": 2.38, "LDA": 2.37, "PBE0": 2.39, "ωB97M-V": 2.39, "Hartree–Fock": 2.39, "MP2": 2.38, "CCSD(T)": 2.38, "ZBL": 2.72, "Kr–C": 2.69, "Molière": 3.13}, "formulas'_errors_in_%_of_r²SCAN's_area": {"ZBL": 14.2, "Kr–C": 12.8, "Molière": 31.4}, "nuclear_stopping": {"Ge on As": {"energy_in_the_laboratory_eV": 591, "eV_Å²": {"r²SCAN": 704.0, "ZBL": 803.0}}, "As on Ge": {"energy_in_the_laboratory_eV": 609, "eV_Å²": {"r²SCAN": 726.0, "ZBL": 829.0}}}}, {"energy_eV": 1000, "area_Å²": {"r²SCAN": 1.35, "LDA": 1.34, "PBE0": 1.35, "ωB97M-V": 1.35, "Hartree–Fock": 1.35, "ZBL": 1.42, "Kr–C": 1.41, "Molière": 1.67}, "formulas'_errors_in_%_of_r²SCAN's_area": {"ZBL": 5.3, "Kr–C": 4.6, "Molière": 24.1}, "nuclear_stopping": {"Ge on As": {"energy_in_the_laboratory_eV": 1969, "eV_Å²": {"r²SCAN": 1330.0, "ZBL": 1400.0}}, "As on Ge": {"energy_in_the_laboratory_eV": 2032, "eV_Å²": {"r²SCAN": 1370.0, "ZBL": 1440.0}}}}, {"energy_eV": 3000, "area_Å²": {"r²SCAN": 0.694, "LDA": 0.692, "PBE0": 0.694, "ωB97M-V": 0.694, "Hartree–Fock": 0.696, "ZBL": 0.714, "Kr–C": 0.712, "Molière": 0.82}, "formulas'_errors_in_%_of_r²SCAN's_area": {"ZBL": 2.8, "Kr–C": 2.6, "Molière": 18.1}, "nuclear_stopping": {"Ge on As": {"energy_in_the_laboratory_eV": 5908, "eV_Å²": {"r²SCAN": 2050.0, "ZBL": 2110.0}}, "As on Ge": {"energy_in_the_laboratory_eV": 6095, "eV_Å²": {"r²SCAN": 2110.0, "ZBL": 2170.0}}}}]}, "electronic_states": {"about": "In r²SCAN. The screening is the energy as a share of the bare nuclei's repulsion. The spin is the excess of electrons with one spin over those with the other, or 2S. Where S² is well over S(S + 1), the determinant mixes several spin states, and its spin needn't be the true ground state's. Other methods' spins are given where their lowest configuration's differs. A dipole is positive if the second atom's end is. The next configuration's energy is over the lowest's, and is given only where one that was run lies within 1 eV. It has to differ in its numbers of σ, π, δ or φ electrons, or of doubly filled orbitals.", "values": [{"distance_Å": 0.25, "screening": 0.176, "electrons": "26 σ, 27 π, 12 δ", "spin": 1, "S²": 0.75, "highest_filled_level_eV": -1.47, "dipole_D": 1.25, "spin_in_other_methods": {"Hartree–Fock": 3}, "next_configuration_eV": 0.49, "starts_tried": 12}, {"distance_Å": 0.3, "screening": 0.138, "electrons": "28 σ, 25 π, 12 δ", "spin": 1, "S²": 0.75, "highest_filled_level_eV": -1.6, "dipole_D": 0.99, "starts_tried": 8}, {"distance_Å": 0.35, "screening": 0.107, "electrons": "28 σ, 25 π, 12 δ", "spin": 1, "S²": 0.75, "highest_filled_level_eV": -2.49, "dipole_D": 0.76, "starts_tried": 10}, {"distance_Å": 0.4, "screening": 0.0842, "electrons": "28 σ, 25 π, 12 δ", "spin": 1, "S²": 0.75, "highest_filled_level_eV": -4.03, "dipole_D": 0.57, "starts_tried": 17}, {"distance_Å": 0.45, "screening": 0.068, "electrons": "27 σ, 28 π, 10 δ", "spin": 3, "S²": 3.76, "highest_filled_level_eV": -3.98, "dipole_D": 0.75, "next_configuration_eV": 0.91, "starts_tried": 19}, {"distance_Å": 0.5, "screening": 0.055, "electrons": "28 σ, 28 π, 9 δ", "spin": 1, "S²": 0.75, "highest_filled_level_eV": -3.02, "dipole_D": 0.41, "next_configuration_eV": 0.28, "starts_tried": 20}, {"distance_Å": 0.6, "screening": 0.0369, "electrons": "28 σ, 28 π, 9 δ", "spin": 1, "S²": 0.75, "highest_filled_level_eV": -2.11, "dipole_D": 0.23, "next_configuration_eV": 0.23, "starts_tried": 21}, {"distance_Å": 0.7, "screening": 0.025, "electrons": "29 σ, 28 π, 8 δ", "spin": 1, "S²": 0.76, "highest_filled_level_eV": -2.19, "dipole_D": 0.17, "starts_tried": 9}, {"distance_Å": 0.8, "screening": 0.016, "electrons": "29 σ, 28 π, 8 δ", "spin": 1, "S²": 0.75, "highest_filled_level_eV": -2.33, "dipole_D": 0.23, "starts_tried": 8}, {"distance_Å": 0.9, "screening": 0.0105, "electrons": "29 σ, 28 π, 8 δ", "spin": 1, "S²": 0.75, "highest_filled_level_eV": -2.77, "dipole_D": 0.28, "starts_tried": 6}, {"distance_Å": 1.0, "screening": 0.00712, "electrons": "29 σ, 28 π, 8 δ", "spin": 1, "S²": 0.75, "highest_filled_level_eV": -3.33, "dipole_D": 0.24, "starts_tried": 6}, {"distance_Å": 1.1, "screening": 0.00489, "electrons": "29 σ, 28 π, 8 δ", "spin": 1, "S²": 0.75, "highest_filled_level_eV": -3.91, "dipole_D": 0.14, "starts_tried": 6}, {"distance_Å": 1.2, "screening": 0.00335, "electrons": "29 σ, 28 π, 8 δ", "spin": 1, "S²": 0.75, "highest_filled_level_eV": -4.47, "dipole_D": 0.01, "starts_tried": 8}, {"distance_Å": 1.3, "screening": 0.00225, "electrons": "29 σ, 28 π, 8 δ", "spin": 1, "S²": 0.75, "highest_filled_level_eV": -5.0, "dipole_D": -0.14, "starts_tried": 6}, {"distance_Å": 1.4, "screening": 0.00144, "electrons": "29 σ, 28 π, 8 δ", "spin": 1, "S²": 0.76, "highest_filled_level_eV": -5.48, "dipole_D": -0.29, "starts_tried": 8}, {"distance_Å": 1.5, "screening": 0.000838, "electrons": "29 σ, 28 π, 8 δ", "spin": 1, "S²": 0.76, "highest_filled_level_eV": -5.88, "dipole_D": -0.43, "starts_tried": 8}, {"distance_Å": 1.6, "screening": 0.000401, "electrons": "29 σ, 28 π, 8 δ", "spin": 1, "S²": 0.76, "highest_filled_level_eV": -6.21, "dipole_D": -0.55, "starts_tried": 8}, {"distance_Å": 1.8, "screening": -0.000131, "electrons": "29 σ, 28 π, 8 δ", "spin": 1, "S²": 0.76, "highest_filled_level_eV": -6.59, "dipole_D": -0.78, "starts_tried": 8}, {"distance_Å": 2.0, "screening": -0.000362, "electrons": "29 σ, 28 π, 8 δ", "spin": 1, "S²": 0.76, "highest_filled_level_eV": -6.17, "dipole_D": -1.0, "next_configuration_eV": 0.29, "starts_tried": 23}]}, "convergence_with_the_basis": [{"distance_Å": 0.4, "r²SCAN_eV": {"double_zeta": 3253.3, "triple_zeta": 3202.0, "quadruple_zeta": 3196.9}, "triple_over_quadruple_in_%": 0.2}, {"distance_Å": 0.8, "r²SCAN_eV": {"double_zeta": 306.3, "triple_zeta": 304.8, "quadruple_zeta": 304.4}, "triple_over_quadruple_in_%": 0.1}, {"distance_Å": 1.3, "r²SCAN_eV": {"double_zeta": 26.38, "triple_zeta": 26.28, "quadruple_zeta": 26.18}, "triple_over_quadruple_in_%": 0.4}, {"distance_Å": 1.6, "r²SCAN_eV": {"double_zeta": 3.844, "triple_zeta": 3.809, "quadruple_zeta": 3.782}, "triple_over_quadruple_in_%": 0.7}], "against_VASP": {"about": "How close VASP's PAW files can come. These are other runs than those above: r²SCAN without spin and with Fermi smearing of 0.3 eV, for the pair and its atoms, so that both codes treat spin and occupations alike. The values are free energies. VASP had its PBE-made files, a cubic box of 11 Å and the stated cutoff. Its error is against PySCF with all electrons, and includes those of its frozen cores, its overlapping spheres, its cutoff and its box, and that of PySCF's basis. The box's reached 3.5% in tests with Cs, at 3 eV. VASP's error is given as a percentage only where the all-electron repulsion is over 3 eV. A null is a run that didn't converge or finish, as VASP's may not where its spheres overlap far.", "values": [{"distance_Å": 0.9, "all_electrons_eV": 176.9, "VASP_eV": {"Ge and As at 400 eV": 114.1, "Ge_d and As_d at 400 eV": 213.8, "Ge_sv_GW and As_sv_GW at 900 eV": 281.7}, "error_in_%": {"Ge and As at 400 eV": -35.5, "Ge_d and As_d at 400 eV": 20.8, "Ge_sv_GW and As_sv_GW at 900 eV": 59.2}}, {"distance_Å": 1.0, "all_electrons_eV": 107.1, "VASP_eV": {"Ge and As at 400 eV": 83.53, "Ge_d and As_d at 400 eV": 121.9, "Ge_sv_GW and As_sv_GW at 900 eV": 148.8}, "error_in_%": {"Ge and As at 400 eV": -22.0, "Ge_d and As_d at 400 eV": 13.8, "Ge_sv_GW and As_sv_GW at 900 eV": 38.8}}, {"distance_Å": 1.1, "all_electrons_eV": 66.43, "VASP_eV": {"Ge and As at 400 eV": 59.28, "Ge_d and As_d at 400 eV": 70.33, "Ge_sv_GW and As_sv_GW at 900 eV": 80.32}, "error_in_%": {"Ge and As at 400 eV": -10.8, "Ge_d and As_d at 400 eV": 5.9, "Ge_sv_GW and As_sv_GW at 900 eV": 20.9}}, {"distance_Å": 1.2, "all_electrons_eV": 41.31, "VASP_eV": {"Ge and As at 400 eV": 40.3, "Ge_d and As_d at 400 eV": 41.2, "Ge_sv_GW and As_sv_GW at 900 eV": 44.72}, "error_in_%": {"Ge and As at 400 eV": -2.5, "Ge_d and As_d at 400 eV": -0.3, "Ge_sv_GW and As_sv_GW at 900 eV": 8.3}}, {"distance_Å": 1.3, "all_electrons_eV": 25.14, "VASP_eV": {"Ge and As at 400 eV": 25.85, "Ge_d and As_d at 400 eV": 24.33, "Ge_sv_GW and As_sv_GW at 900 eV": 25.32}, "error_in_%": {"Ge and As at 400 eV": 2.8, "Ge_d and As_d at 400 eV": -3.2, "Ge_sv_GW and As_sv_GW at 900 eV": 0.7}}, {"distance_Å": 1.4, "all_electrons_eV": 14.47, "VASP_eV": {"Ge and As at 400 eV": 15.28, "Ge_d and As_d at 400 eV": 14.11, "Ge_sv_GW and As_sv_GW at 900 eV": 14.1}, "error_in_%": {"Ge and As at 400 eV": 5.6, "Ge_d and As_d at 400 eV": -2.5, "Ge_sv_GW and As_sv_GW at 900 eV": -2.5}}, {"distance_Å": 1.5, "all_electrons_eV": 7.369, "VASP_eV": {"Ge and As at 400 eV": 7.889, "Ge_d and As_d at 400 eV": 7.513, "Ge_sv_GW and As_sv_GW at 900 eV": 7.187}, "error_in_%": {"Ge and As at 400 eV": 7.1, "Ge_d and As_d at 400 eV": 2.0, "Ge_sv_GW and As_sv_GW at 900 eV": -2.5}}, {"distance_Å": 1.6, "all_electrons_eV": 2.681, "VASP_eV": {"Ge and As at 400 eV": 2.948, "Ge_d and As_d at 400 eV": 3.021, "Ge_sv_GW and As_sv_GW at 900 eV": 2.675}}, {"distance_Å": 1.8, "all_electrons_eV": -2.297, "VASP_eV": {"Ge and As at 400 eV": -2.235, "Ge_d and As_d at 400 eV": -2.159, "Ge_sv_GW and As_sv_GW at 900 eV": -2.265}}, {"distance_Å": 2.0, "all_electrons_eV": -4.176, "VASP_eV": {"Ge and As at 400 eV": -4.164, "Ge_d and As_d at 400 eV": -4.165, "Ge_sv_GW and As_sv_GW at 900 eV": -4.159}}, {"distance_Å": 2.2, "all_electrons_eV": -4.625, "VASP_eV": {"Ge and As at 400 eV": -4.631, "Ge_d and As_d at 400 eV": -4.622, "Ge_sv_GW and As_sv_GW at 900 eV": -4.622}}]}, "run_times": ["a free atom's levels in PySCF, in r²SCAN and then Hartree–Fock, to choose its frozen core, 2 runs (1 atoms): 3 s each on 16 vCPUs (AMD EPYC, Intel Xeon).", "all-electron runs of a free atom in PySCF: a search of its configurations in r²SCAN, and then LDA, PBE0, ωB97M-V, Hartree–Fock, MP2 and CCSD(T), 2 runs (1 atoms): 18 to 27 s each on 16 vCPUs (AMD EPYC, Intel Xeon).", "all-electron runs of the pair at each distance in PySCF: a search of its configurations in r²SCAN, and then LDA, PBE0, ωB97M-V, Hartree–Fock, MP2 and CCSD(T) (2 atoms): 1,270 s on 32 vCPUs (AMD EPYC).", "a search of the pair's configurations, in all-electron Hartree–Fock in PySCF (2 atoms): 307 s on 16 vCPUs (AMD EPYC).", "all-electron r²SCAN single points without spin in PySCF, of the pair and its atoms (2 atoms): 101 s on 16 vCPUs (Intel Xeon)."]}